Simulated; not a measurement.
{"formula": "Li2AgIrF8", "space_group": "Cmmm", "property": "effective masses", "method": {"name": "r²SCAN without spin–orbit coupling or phonons, as the bare bands' conductivity masses, averaged over each edge's carriers at 300 K", "program": "The DFT code and BoltzTraP2 26.3.1"}, "notes": ["A carrier's mass is the harmonic mean over directions.", "The distance to the next band is the least at one k-point, among the states within 0.1 eV of the edge.", "The masses are averaged over magnetic domains.", "Spin–orbit coupling on its heavy atoms can change the masses markedly.", "The moments are held in their order, which a real crystal may have lost at 300 K. Another order, even of nearly the same energy, can halve or double a heavy mass.", "Values are capped at 50 mₑ. A heavier mass is only rough, and the interpolation's noise can make it far too light.", "The remaining notes are on the crystal's structure and ground state.", "The magnetic orders were compared without spin–orbit coupling, which is strong on Ir, and can change which is lowest.", "r²SCAN can choose the wrong magnetic order, or give one to a crystal that really has none."], "caution": "Some of these results are doubtful; see the notes after them.", "values": {"electron_mass_mₑ": 3.8, "electron_masses_by_direction_mₑ": {"along c": 1.4, "along b": 14, "along a": "over 50"}, "electron_density_of_states_mass_mₑ": 6.1, "effective_density_of_conduction_states_at_300_K_per_cm3": 3.8e+20, "distance_to_the_next_conduction_band_of_its_spin_eV": 0.05, "hole_mass_mₑ": 13, "hole_masses_by_direction_mₑ": {"along b": 8.7, "along a": 9.9, "along c": "over 50"}, "hole_density_of_states_mass_mₑ": 10, "effective_density_of_valence_states_at_300_K_per_cm3": 8.5e+20, "distance_to_the_next_valence_band_of_its_spin_eV": 0.25}, "structure": {"cell": {"a": 6.483, "b": 6.563, "c": 6.818}, "sites": [["Li", "4k", 0, 0, 0.2238], ["Ag", "2b", 0.5, 0, 0], ["Ir", "2c", 0.5, 0, 0.5], ["F", "4i", 0, 0.1885, 0], ["F", "4j", 0, 0.2084, 0.5], ["F", "8o", 0.2995, 0, 0.2878]], "relaxed_in": "r²SCAN", "starting_structure": "a calculated one from the Alexandria database"}, "ground_state": {"method": "r²SCAN", "program": "dft", "energy_above_hull_meV_per_atom": 26, "magnetic_order": "antiferromagnetic"}, "notes_on_the_results": {"notes": ["Electrons: 1.41 mₑ along c, 14.1 along b and 93 along a, with a harmonic mean of 3.79. Their density-of-states mass, with all bands and valleys, is 6.08 mₑ. At the edge's own wavevector, the next band of its spin lies 0.16 eV higher. Among the states within 0.1 eV of the edge, that vertical distance falls to about 0.05 eV.", "Holes: 8.67 mₑ along b, 9.87 along a and 160 along c, with a harmonic mean of 13.5. Their density-of-states mass, with all bands and valleys, is 10.5 mₑ. At the edge's own wavevector, the next band of its spin lies 0.38 eV lower. Among the states within 0.1 eV of the edge, that vertical distance falls to about 0.25 eV.", "The gap of these bands, 0.38 eV, is well under HSE06's, 1.71, so their edges may be other states than the real ones, or have other shapes.", "The magnetic cell is twice as large as the crystal's primitive cell. That folds the bands, so the next band can be the same one, brought from another wavevector.", "The remaining notes are on the crystal's structure and ground state.", "Without a U, the gap in r²SCAN of a compound with moments on an open d shell can be several times too narrow."], "on_the_method": {"known_error": "We have no test on magnets or on bands as narrow as its electrons' and holes', whose masses depend strongly on the functional, and whose real carriers often hop as small polarons."}}, "run_times": {"this_property": ["r²SCAN single point with band energies, 5 runs (24 atoms, 320 k-points, spin-polarised): from 32 s (bands at 63 k-points) to 82 s (bands at 279 k-points) on 16 vCPUs (Intel Xeon), summing to 5.1 min.", "BoltzTraP2, band interpolation and Boltzmann transport (24 atoms, 10 bands, 556 irreducible k-points): 8 s on 4 vCPUs (AMD EPYC).", "Together these used 82 vCPU-minutes."]}}